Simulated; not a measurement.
{"formula": "Ba3GeO4", "space_group": "Pmn2_1", "property": "Seebeck coefficient against doping and temperature", "of": {"carriers": "electrons"}, "method": {"name": "Boltzmann equation at a constant relaxation time, on HSE06's bands with spin–orbit coupling, as our own script fitted them to its levels and r²SCAN's", "program": "The DFT code and BoltzTraP2 26.3.1", "known_error": "In our only tests with gaps over 1 eV in r²SCAN, on three oxides and TiCoSb, whose gaps reach 2.2 eV, it fell short of all 14 measured coefficients, typically by a third. Our checks add no k-points between the lines that a note describes, so a value can occasionally be off by several times what they show, above all where many bands cross near an edge, as in a supercell."}, "notes": ["Each mass is that of one parabolic band with as many electrons and the same conductivity or Seebeck coefficient.", "The values without an axis are for grains of all orientations side by side.", "While one sign of carrier conducts, the coefficient depends on how the relaxation time changes with energy, and not on its length. The second set of values has scattering in proportion to the density of states, which in doped crystals missed measurements by more, nearly always falling short, and sometimes had the wrong sign.", "Doping only moves the Fermi level in the static crystal's bands, which is crude at 10²¹ per cm³. Phonon drag and polarons are left out, and whether the crystal can be so doped or so heated isn't calculated.", "The remaining notes are on the crystal's structure and ground state.", "The gap in r²SCAN is typically 20 to 30% too narrow, by our tests."], "caution": "Some of these results are doubtful; see the notes after them.", "structure": {"cell": {"a": 11.171, "b": 5.403, "c": 5.411}, "sites": [["Ba", "2a", 0, 0.2522, 0], ["Ba", "4b", 0.2497, 0.2504, 0.5035], ["Ge", "2a", 0, 0.7278, 0.5251], ["O", "2a", 0, 0.3963, 0.4919], ["O", "2a", 0, 0.7602, 0.8564], ["O", "4b", 0.2301, 0.2546, 0.0121]], "relaxed_in": "r²SCAN", "starting_structure": "a calculated one from the Alexandria database"}, "values": {"net_doping_per_cm3": [1e+18, 1e+19, 1e+20, 1e+21], "seebeck_coefficient_microvolt_per_K": {"300 K": [-586, -390, -206, -83], "600 K": [-706, -508, -314, -145], "900 K": [-766, -568, -371, -186]}, "seebeck_coefficient_with_scattering_by_density_of_states_microvolt_per_K": {"300 K": [-503, -308, -131, -10], "600 K": [-614, -416, -223, -63], "900 K": [-687, -489, -294, -122]}, "seebeck_coefficient_by_axis_microvolt_per_K": {"a": {"300 K": [-580, -383, -198, -68], "600 K": [-688, -490, -295, -124], "900 K": [-744, -545, -348, -161]}, "b": {"300 K": [-591, -395, -212, -96], "600 K": [-723, -525, -331, -165], "900 K": [-787, -589, -392, -206]}, "c": {"300 K": [-598, -401, -220, -97], "600 K": [-724, -526, -332, -159], "900 K": [-783, -585, -388, -200]}}, "conductivity_over_relaxation_time_1e18_per_ohm_m_s": {"300 K": [0.022, 0.22, 2.1, 16], "600 K": [0.016, 0.16, 1.6, 13], "900 K": [0.012, 0.12, 1.2, 10]}, "conductivity_over_relaxation_time_by_axis_1e18_per_ohm_m_s": {"a": {"300 K": [0.036, 0.36, 3.4, 23], "600 K": [0.024, 0.24, 2.3, 17], "900 K": [0.016, 0.16, 1.6, 13]}, "b": {"300 K": [0.015, 0.15, 1.5, 12], "600 K": [0.012, 0.12, 1.2, 10], "900 K": [0.0099, 0.099, 0.98, 9.0]}, "c": {"300 K": [0.014, 0.14, 1.4, 13], "600 K": [0.012, 0.12, 1.2, 10], "900 K": [0.0098, 0.098, 0.97, 8.8]}}, "fermi_level_above_the_conduction_band_bottom_eV": {"300 K": [-0.1, -0.04, 0.02, 0.14], "600 K": [-0.29, -0.17, -0.04, 0.1], "900 K": [-0.5, -0.32, -0.14, 0.06]}, "conductivity_mass_in_electron_masses": {"300 K": [1.3, 1.3, 1.3, 1.8], "600 K": [1.8, 1.8, 1.8, 2.2], "900 K": [2.3, 2.3, 2.4, 2.7]}, "seebeck_mass_in_electron_masses": {"300 K": [2.1, 2.1, 2.2, 2.9], "600 K": [2.6, 2.6, 2.6, 2.9], "900 K": [2.8, 2.8, 2.8, 2.8]}, "highest_power_factor_over_relaxation_time_1e10_W_per_m_K2_s": {"300 K": 11, "600 K": 27, "900 K": 35}, "doping_at_that_power_factor_per_cm3": {"300 K": 6e+20, "600 K": 8e+20, "900 K": 1e+21}, "seebeck_coefficient_at_that_power_factor_microvolt_per_K": {"300 K": -104, "600 K": -157, "900 K": -186}, "gap_of_these_bands_eV": 3.58}, "ground_state": {"method": "r²SCAN", "program": "dft", "energy_above_hull_meV_per_atom": 127, "magnetic_order": "none"}, "notes_on_the_results": {"notes": ["The bands are r²SCAN's, corrected by a fit to HSE06's own levels at 50 k-points. Near the edges the fit misses a point that is left out of it by about 4 meV, on average.", "The bands have a gap of 3.58 eV, against a gap of 2.86 eV in r²SCAN with spin–orbit coupling.", "Within 0.3 eV of their bottom, the conduction bands have minima at the zone-boundary point k = (0.5, 0.5, 0.5) (one valley), at the zone-boundary point k = (0.5, 0.5, 0.5) (one valley, 0.02 eV higher), at a point near k = (0, 0.1, 0) (2 valleys, 0.10 eV higher), at Γ (one valley, 0.14 eV higher) and further off at other points. Here k is in the reciprocal axes of the conventional cell. Valleys with a barrier of under 15 meV between them count as one. Where two bands cross, the interpolation can make the crossing look like a valley.", "The sums count the calculated bands' states within 1.2 eV of the band edges, with BoltzTraP2's limit on the Fermi function's argument (fd._FD_XMAX) set to 60. For the second set, our script finds the mean squared velocity at each energy in bins of 0.005 meV, on up to eight randomly shifted k-meshes.", "BoltzTraP2 interpolated the bands from 449 k-points that symmetry leaves distinct, and misses further points near the edges by about 1 meV. The crystal's lattice planes lie up to 11.2 Å apart, so each k-point near a band edge was put on a line of 12 across the zone, at right angles to those planes. As a check, the sums were repeated with lines of half as many, and with a Fourier series that is smoother from one line to the next, each time with other random shifts. That changes the given tables of Seebeck coefficients and conductivities by 1% or less, with a coefficient's size taken as at least 86 μV/K and at most 500.", "The highest power factor is sought among the dopings of 10¹⁷ to 10²¹ per cm³ that give the coefficient the carriers' own sign, and leave the Fermi level within 0.5 eV of the gap. At 900 K it is still rising at one of those limits."]}, "run_times": {"this_property": ["r²SCAN+SOC single point with band energies, 6 runs (16 atoms, 36 k-points): from 15 s (bands at 4 k-points) to 62 s (bands at 81 k-points) on 16 vCPUs (AMD EPYC), summing to 3.6 min.", "Gaussian-process model of a hybrid's correction to the bands, 4 runs: 1 to 3 s each on 4 vCPUs (AMD EPYC), summing to 7 s.", "HSE06+SOC single point with band energies, 4 runs (16 atoms, 18 k-points, light settings): from 86 s (bands at 9 k-points) to 2.1 min (bands at 12 k-points) on 32 vCPUs (AMD EPYC), summing to 7.1 min.", "r²SCAN+SOC single point with band energies, 3 runs (16 atoms, 36 k-points): from 2.8 min (bands at 98 k-points) to 6.9 min (bands at 99 k-points) on 16 vCPUs (Intel Xeon), summing to 12 min.", "BoltzTraP2, band interpolation and Boltzmann transport, 3 runs (16 atoms, 36 bands): from 32 s to 40 s (both of those: 449 irreducible k-points) on 4 vCPUs, summing to 1.8 min.", "BoltzTraP2, band interpolation and search for valleys (16 atoms, 36 bands, 160 irreducible k-points): 3 s on 4 vCPUs (AMD EPYC).", "Together these used 8.2 vCPU-hours."]}}